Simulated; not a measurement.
{"formula": "Tb2BiO2", "space_group": "I4/mmm", "property": "pair of antisites", "of": {"defect": "Bi and Tb on each other's sites", "charge": 0}, "method": {"name": "r²SCAN supercell, relaxed in a fixed cell", "program": "our DFT code", "known_error": "It wasn't checked against measurement; in our tests larger cells changed it by up to 0.52 eV, and may change it by more where the two atoms aren't neighbours or leave their sites."}, "notes": ["Two nearby atoms of unlike elements, from among Bi and Tb, were exchanged in a supercell of 60 atoms that repeats every 11.0 Å, and all atoms were relaxed in the fixed cell.", "The values leave out spin–orbit coupling.", "The remaining notes are on the crystal's structure and ground state.", "Tb is calculated as trivalent, with its 4f electrons held in the core, so their moment and levels are left out. Its PAW file is pslibrary's, regenerated with an added f projector that was set by agreement with VASP.", "The ground state's values with spin–orbit coupling are our DFT code's without it, plus the changes that VASP finds in r²SCAN, since our DFT code can't add it with our PAW files that hold 4f electrons in the core."], "values": {"energy_to_exchange_two_nearby_atoms_eV": 7.96}, "structure": {"cell": {"a": 3.879, "c": 13.531}, "sites": [["Tb", "4e", 0, 0, 0.3324], ["Bi", "2a", 0, 0, 0], ["O", "4d", 0, 0.5, 0.25]], "relaxed_in": "r²SCAN", "starting_structure": "a calculated one from the Materials Project"}, "ground_state": {"method": "r²SCAN", "program": "our DFT code", "energy_above_hull_meV_per_atom": 0, "magnetic_order_without_4f_moments": "none"}, "notes_on_the_results": {"notes": ["The pair is Bi–Tb (3.56 Å), whose exchange takes 7.96 eV.", "The mean distance to the atoms that were nearest to each site goes from 3.76 to 3.76 Å with Tb on Bi's site (7 Tb, 5 Bi and 8 O, which end at 3.32 to 4.11 Å) and from 2.24 to 2.33 Å with Bi on Tb's site (4 O). Those atoms are each site's nearest before the swap, and needn't be so afterwards. The distances that shorten by 0.4 Å or more, to under 3.6 Å, are 4 Bi–Tb from 3.88 to 3.33 Å. In all, 2 Bi move by 0.6 Å.", "The final run's finer k-points lowered the swap's energy by 0.28 eV, which is included. One Bi lies 6.5 Å away, about as far as the supercell reaches, yet its bond to one Bi, which is 5.9 Å from the defect, goes from 3.88 to 4.05 Å. So the distortion may be that of the defect and its copies together, and a lone one's may differ. A learned potential (PET-OMat) gave DFT its first guess. It finds the crystal itself ready to distort, which may be its own error, so it didn't look for other minima, and one may be lower."]}, "run_times": {"this_property": ["The learned potential PET-OMat, relaxations of a supercell with an antisite pair (60 atoms, 1 defect position): 52 s on 16 vCPUs (AMD EPYC).", "Our DFT code, r²SCAN relaxation in a fixed cell, 2 runs (60 atoms, 16 k-points): 71 s (7 steps) and 74 s (6 steps) on 16 vCPUs (AMD EPYC).", "Our DFT code, r²SCAN single point, 3 runs: from 36 s (5 atoms, 1,728 k-points) to 5.8 min (60 atoms, 144 k-points) on 16 vCPUs (AMD EPYC), summing to 9.3 min.", "Our DFT code, r²SCAN single point (5 atoms, 192 k-points): 6 s on 4 vCPUs (AMD EPYC).", "Together these used 3.4 vCPU-hours.", "Its runs, timed or not, include those on the perfect crystal."]}}